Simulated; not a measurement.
{"formula": "MnRh2O4", "space_group": "Fd-3m", "property": "surface energy and band edges", "of": {"face": "(1 0 0)", "terminations": ["half a plane of Mn, with 2 O at 0.97 Å beneath it as cut", "half a plane of Mn, with 2 O at 0.97 Å beneath it as cut"]}, "method": {"name": "r²SCAN+U (U = 1.7 eV on Mn) on a slab, with HSE06 for the band edges that are marked so", "program": "dft", "known_error": "Magnets with a gap are untested, and on ten faces of other crystals ionisation energies were on average 0.8 eV too low in r²SCAN and 0.4 eV off in HSE06, and up to 1.7 and 1.1 too low. No slab in those tests had a U."}, "notes": ["The slab was started in the crystal's magnetic order, and no other was tried at the face.", "The band edges are the crystal's own, and leave out the face's states in the gap, which either side may hold.", "The moments are sizes, for each element's outermost atoms, however deep those lie. Each is within a sphere whose radius is about 0.4 of its atom's shortest bond, so a change in that bond at the face changes the value by that alone.", "The cut leaves half of one plane on each side, and a face that ends in a whole plane can have very different values.", "The cut breaks 10.7 Rh–O (2.05 Å) and 5.4 Mn–O (2.06 Å) bonds per nm², for the two new faces together.", "The slab's two sides end in the same planes, but their atoms may lie differently, so its energy and stress are their means, and any pair of numbers has one for each.", "With a U, the d or f electrons at a face may have several states, and no other was sought.", "The slab is bare and stoichiometric. A learned potential (PET-OMat) chose its cut and starting positions, from which r²SCAN+U relaxed it, with its middle held. A reconstruction may have been missed.", "The remaining notes are on the crystal's structure and ground state.", "In our tests on oxides, the gap in r²SCAN with a U missed measured ones by 0.5 eV on average, and was about as often too wide as too narrow.", "r²SCAN+U can choose the wrong magnetic order, or give one to a crystal that really has none."], "caution": "Some of these results are doubtful; see the notes after them.", "values": {"mean_surface_energy_J_per_m2": 1.74, "ionisation_energy_eV": [4.54, 4.66], "electron_affinity_eV": [3.23, 3.35], "ionisation_energy_hse06_eV": [5.28, 5.45], "electron_affinity_hse06_eV": [2.54, 2.72], "filled_surface_states_above_valence_top_eV": 0.56, "empty_surface_states_below_conduction_bottom_eV": 0.3, "mean_tensile_surface_stress_averaged_over_directions_N_per_m": -0.1, "outer_atoms_move_out_from_slab_middle_A": [{"Mn": -0.68}, {"Mn": -0.8}], "moment_within_spheres_of_topmost_atoms_μB": [{"Mn": 3.65}, {"Mn": 4.01}], "their_moment_within_spheres_in_the_crystal_μB": [{"Mn": 4.04}, {"Mn": 4.04}]}, "structure": {"origin_choice": 2, "cell": {"a": 8.634}, "sites": [["Mn", "8a", 0.125, 0.125, 0.125], ["Rh", "16d", 0.5, 0.5, 0.5], ["O", "32e", 0.2627, 0.2627, 0.2627]], "relaxed_in": "r²SCAN+U (U = 1.7 eV on Mn)", "starting_structure": "a calculated one from the Materials Project", "slab": {"atoms": 140, "thickness_A": 21.6, "surface_cell": {"a": 6.11, "b": 12.21, "gamma": 90.0}}}, "ground_state": {"method": "r²SCAN+U", "program": "dft", "energy_above_hull_meV_per_atom": 0, "magnetic_order": "antiferromagnetic"}, "notes_on_the_results": {"notes": ["Relaxing moves Mn atoms by up to 1.4 Å, so the values are of a face that has rearranged, and may no longer end as it was cut.", "Another cut of this face gives 1.6 J/m².", "Another cut of this face, which the learned potential puts about as low or lower, wasn't calculated to the end or failed a check."]}, "run_times": {"this_property": ["The learned potential PET-OMat, first guess at the structure, which DFT may not use (14 atoms): 7 s on 4 vCPUs (Intel Xeon).", "The learned potential PET-OMat, screening and relaxations of candidate slabs, 4 runs: from 57 s (at most 96 atoms, 1 face) to 8.1 min (at most 96 atoms, 7 faces) on 16 vCPUs, summing to 15 min.", "r²SCAN+U single point, 30 runs (spin-polarised): from 21 s (42 atoms, 16 k-points, cell with vacuum) to 36 min (140 atoms, 45 k-points, cell with vacuum) on 16 vCPUs (AMD EPYC), summing to 3.0 h.", "r²SCAN+U single point, 7 runs (spin-polarised): from 25 s (14 atoms, 80 k-points) to 6.4 min (42 atoms, 81 k-points, cell with vacuum) on 4 vCPUs, summing to 13 min.", "r²SCAN+U single point, 2 runs (spin-polarised): 15 s (84 atoms, 54 k-points, cell with vacuum) and 16 s (28 atoms, 702 k-points) on one H100 GPU.", "r²SCAN+U single point (140 atoms, 54 k-points, spin-polarised, cell with vacuum): 9.5 min on 32 vCPUs (AMD EPYC).", "r²SCAN+U relaxation in a fixed cell, 14 runs (spin-polarised, cell with vacuum): from 91 s (70 atoms, 36 k-points, 4 steps) to 16 min (84 atoms, 24 k-points, 8 steps) on 16 vCPUs, summing to 76 min.", "r²SCAN+U relaxation in a fixed cell (42 atoms, 36 k-points, spin-polarised, cell with vacuum, 4 steps): 6 s on one H100 GPU.", "r²SCAN+U relaxation in a fixed cell (140 atoms, 24 k-points, spin-polarised, cell with vacuum, 3 steps): 7.4 min on 32 vCPUs (AMD EPYC).", "HSE06 single point (14 atoms, 4×4×4 k-mesh, spin-polarised): 19 s on 16 vCPUs (AMD EPYC).", "r²SCAN+U single point with band energies (14 atoms, 4×4×4 k-mesh, bands at 1 k-point, spin-polarised): 12 s on 4 vCPUs (AMD EPYC).", "r²SCAN+U single point with band energies, 2 runs (140 atoms, spin-polarised, cell with vacuum): 12 min (15 k-points, bands at 14 k-points) and 17 min (16 k-points, bands at 20 k-points) on 16 vCPUs (AMD EPYC).", "HSE06 single point, 5 runs (spin-polarised, cell with vacuum): from 6.9 min (84 atoms, 4 k-points) to 16 min (42 atoms, 16 k-points) on 16 vCPUs (AMD EPYC), summing to 61 min.", "HSE06 single point (84 atoms, 8 k-points, spin-polarised, cell with vacuum): 12 min on 32 vCPUs (AMD EPYC).", "Together these used 112 vCPU-hours and 37 s of an H100.", "These runs were for 7 cuts of its faces together."]}}